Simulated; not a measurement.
{"defect": "a vacancy of N", "passivant": "2 F", "place": "1.2 Å into the amorphous Si₃N₄ from interface 1, the metal face, (0001), of Al₀.₂₅Ga₀.₇₅N under Si₃N₄", "stack": "Si₃N₄ on the polar faces of Al₀.₂₅Ga₀.₇₅N", "series": ["the passivants of one N vacancy (at N253, a vacancy of N) in a stack of Si₃N₄ on the polar faces of Al₀.₂₅Ga₀.₇₅N, by the passivant", "2 F, at the vacancy that N253 leaves in a stack of Si₃N₄ on the polar faces of Al₀.₂₅Ga₀.₇₅N, and in stacks of the same bonding, by the channel's share of Al"], "model": "The clean cell has 292 atoms and is 11.5 × 11.5 Å in the plane. It repeats 12 Å of Al₀.₂₅Ga₀.₇₅N and 11 Å of amorphous Si₃N₄, with no vacuum. In the plane the Al₀.₂₅Ga₀.₇₅N has r²SCAN's lattice constant of GaN (a = 3.184 Å). About a quarter of each plane's cations are Al, at random, but its band edges are an ordered alloy's. The film is one small network of about 3.0 g/cm³, which stands in for the glass. 10% of its atoms are H, which its band edges and permittivity leave out. Interface 1 has ten Ga–N and three Al–N bonds to the film. Interface 2 has seven N–Si bonds to the film, with three threefold N atoms left unbonded to it. Both faces' bonding was chosen by counting electrons, to fill every bond and to offset the crystal's polarisation. In r²SCAN the highest filled level, which lies mostly on N in the film, is 0.5 eV over the channel's valence edge. The cell has one twofold N atom, five fourfold N atoms and one fivefold Si atom. The cell has the bonds of a model of Si₃N₄ on the polar faces of GaN. That is one of 48 networks that were annealed by switching bonds under a model of springs, with 21 H atoms on chosen sorts of site. The learned potential PET-MAD relaxed the lowest, and r²SCAN chose among eight for a low energy, a clean gap, a small field in the channel and a usual density. The cell was aged until 47 anneals and pushes with PET-MAD proposed nothing that r²SCAN put 0.01 eV lower. r²SCAN then relaxed its atoms and its period. A real interface has many local structures, and this is only one.", "method": "Plane-wave PAW DFT in our DFT code, with waves that fade out about a cutoff of 510 eV and end at 561, the one k-point (¼, ¼, ¼) and 0.01 eV of Gaussian smearing. The meta-GGA r²SCAN and the screened hybrid HSE06 each relaxed all the atoms, at a fixed lattice. The learned potential PET-MAD, which knows no charge, relaxed 72 starts of the bare defect and 56 with the passivant, and proposed their forms. Rough neutral single points, and then the relaxed states' orbitals, suggested which charges could be stable with the Fermi level between about 0.0 and 5.1 eV on HSE06's scale below. No charge past ±4 was tried, nor past ±2 in a cell that differs from the clean one only by an O atom or an added H. r²SCAN relaxed the likeliest forms, and any that were built by rule, with the charge +3, +2, +1, 0, −1, −2, −3 or −4 when bare and +1 or 0 with the passivant. In each charge that the bare defect or the passivated one held, it also relaxed any new form among the lowest two that another learned potential found from those forms and 32 or more distortions. For the bare and the passivated defect that search had two rounds, whose starts and forms are counted together, repeats included. The second had more and other distortions, and handed up to twice as many forms to r²SCAN. HSE06 relaxed the lowest of them, and further starts. Each charge's lowest state was then solved again with a free spin and a search for lower electronic states. A charge counts only if it stays at the defect, and its periodic images are removed by this study's own solution of Komsa and Pasquarello's model for layered dielectrics. The single points are only of the charges that HSE06 holds. So small a cell can't show a shallow level. A layer's band edges are calculated apart, in the same functional on a k-mesh, and lined up by the potential at its inner atoms. They are the bulk material's, and lack a thin layer's confinement, though a monolayer's are those of the lone sheet. A crystal's have r²SCAN's shift from spin–orbit coupling, which nothing else has, and a glass's lie in the tails of its bands. No energy has vibrations or temperature.", "known_errors": "Against 10 measured activation energies of H₂'s reaction with dangling bonds and of the H's loss, with zero-point terms, HSE06 was 0.35 eV off on average (16% of their size). That missed our marks, but beat predicting no change between like cases. The others' mean misses were: HISS 0.36 eV (17%), r²SCAN 0.39 eV (18%). At the Si and Ge of a channel, its barriers counted from H₂ in the gas were on average 0.33 eV too low (21%), and its energies to free an H atom 0.48 eV too high (18%). Some of the measured barriers count from H₂ dissolved in the oxide, which could move that first error by 0.1 eV (6%) either way. Those are all in Si, SiGe, SiC or SiO₂, and no other material's, passivant's or step's energy was checked. r²SCAN's anharmonic X–H stretches were on average 2.6% from 12 measured ones, some of them on free surfaces. That failed our check, as it did no better between like cases than predicting no change. Against 10 measured levels of dangling bonds at Si and SiC under SiO₂, HSE06 was 0.58 eV off on average (28% of the gap). That failed our check, as it did no better between like cases than predicting no change. On Si its +1/0 levels were on average 0.31 eV too low (28%), and its 0/−1 levels 0.13 eV too high (12%). On SiC those of a C adatom over a second-layer C, which may not be the measured centre, were 2.01 eV too high (62%). On the hollow site, which was tried afterwards, its +1/0 level was 0.43 eV too low (13%), and its 0/−1 level 0.92 eV too high (28%). Against 46 measured levels of main-group defects in bulk crystals, placed in the middle of such stacks' channels, HSE06 gave a value for 43, and was 0.13 eV off on average (7% of the gap). That missed our marks, but beat predicting no change between like cases. Against 24 measured levels of transition metals placed likewise, HSE06 was 0.18 eV off on average (13% of the gap). That passed our check. Against 9 measured levels in insulators, which are less surely assigned, HSE06 gave a value for 7, and was 0.54 eV off on average (8% of the insulator's calculated gap), mostly too low. That missed our marks, but beat predicting no change between like cases. Against 36 measured valence offsets at insulators, HSE06 was 0.73 eV off on average (36% of their size), mostly too low. That missed our marks, but beat predicting no change between like cases. HSE06's isotropic hyperfine couplings were a median of 22% from 9 measured ones. That missed our marks, but beat predicting no change between like cases. This stack's HSE06 barrier for holes from Al₀.₂₅Ga₀.₇₅N into amorphous Si₃N₄, at its (0001) face, is 0.83 eV (19% of the latter layer's calculated gap) under one laboratory's measurement. This stack's HSE06 barrier for electrons from Al₀.₂₅Ga₀.₇₅N into amorphous Si₃N₄, at its (0001) face, is 0.70 eV (94%) over one laboratory's measurement. At the nitride's K centre (a dangling bond on Si with three N behind it), HSE06 had the neutral's spin on that Si, as measured, at 6 of 6 sites, and the measured negative U at 2 of 6 sites (with no value at 1). The mean of its two levels was 1.22 eV too low (27% of the gap). This is no independent check. A 4×4 k-mesh moved r²SCAN's formation energies of seven defects by up to 0.03 eV (about 1%) in a stack on Si that is 12 Å wide, and a Si vacancy's by 0.18 eV (about 5%) in one of 11 Å. The search for forms had one round unless the method says two, and it can miss a lower one, above all in a glass. After one round, a harder search put some charge over 0.1 eV lower in r²SCAN in 18 of 70 random defects, by 0.55 eV on average (19% of those formation energies) and up to 1.3. After two, a third round did so in 8 of 50 others, by 0.47 eV on average (23% of those formation energies) and up to 1.0. A state with fewer than two unpaired electrons had our DFT code's light search for lower electronic states, and its standard one lowered none of 180 such states. In 139 defects, VASP's r²SCAN levels on the same structures differed by 0.02 eV on average (0.8% of the first layer's HSE06 gap). In 73 cases drawn at random, a wider search from another seed found a passivated form over 0.1 eV lower in r²SCAN for 21, by up to 3.44 eV (74% of its binding energy). In 69 cases, VASP's r²SCAN binding energy on the same structures differed by 0.03 eV on average (0.5%).", "notes": ["The lone interstitial: In HSE06's charge −1 it brings the new bonds Si190–N245, Si206–N269 and Si206–F293. Charge +1 is lower in part of the gap, with holes in a new bond between two of the stack's anions beside the F.", "In HSE06 the valence band of amorphous Si₃N₄ reaches into the gap of Al₀.₂₅Ga₀.₇₅N, to 0.69 eV, so a level or a Fermi level under that lies in that band.", "Bare: A level within about 1 eV of an edge of amorphous Si₃N₄ may be that of a carrier which the glass traps by itself, beside the defect.", "With the passivant: Other charges were tried only in r²SCAN, which gave none that HSE06 took up. This cell can't show a shallow level."], "conventions": "Edges, levels and orbitals count from each functional's own valence edge of Al₀.₂₅Ga₀.₇₅N, where that layer comes nearest to the bare defect, though a lone interstitial inside that layer counts from the edge at its own place. A built-in field makes that edge vary with depth, which moves any energy that changes the charge. A binding energy is what it takes to remove the passivant, and a reaction energy is negative where passivation gives energy off. An energy at an edge or at mid-gap has the Fermi level there in Al₀.₂₅Ga₀.₇₅N, and each defect in its lowest held charge. Atoms keep their numbers in the clean stack, added ones follow those, and z runs across the layers. Each near atom is at its periodic image nearest the defect, so a bond may cross the cell's edge. An IAO charge is an atom's charge in our DFT code's intrinsic atomic orbitals.", "band_edges_eV": {"HSE06": {"Al₀.₂₅Ga₀.₇₅N": {"valence": 0.0, "conduction": 3.72}, "amorphous Si₃N₄": {"valence": 0.69, "conduction": 5.13}}, "HISS": {"Al₀.₂₅Ga₀.₇₅N": {"valence": 0.0, "conduction": 4.6}, "amorphous Si₃N₄": {"valence": 0.62, "conduction": 5.89}}, "TASK": {"Al₀.₂₅Ga₀.₇₅N": {"valence": 0.0, "conduction": 3.68}, "amorphous Si₃N₄": {"valence": 0.77, "conduction": 5.28}}, "r²SCAN": {"Al₀.₂₅Ga₀.₇₅N": {"valence": 0.0, "conduction": 2.9}, "amorphous Si₃N₄": {"valence": 0.75, "conduction": 4.3}}, "G₀W₀ from HSE06, in the bulk crystal, on HSE06's scale, with no like correction to the defect's levels": {"known_error": "G₀W₀'s edges aren't shown to be better than the hybrids'. It has no vertex terms or vibrations, its gap of Si is 1.41 eV, or 26% over the 1.12 measured at room temperature, and a start from r²SCAN made seven crystals' gaps 6 to 15% narrower.", "Al₀.₂₅Ga₀.₇₅N": {"valence": -0.83, "conduction": 3.66}}}, "binding_energy_eV": {"against 2 free F atoms": {"with both in charge +1": {"HSE06": 9.95, "HISS": 10.46, "r²SCAN": 10.43}, "at the valence edge": {"HSE06": 7.88, "HISS": 7.57, "r²SCAN": 9.59}, "at mid-gap": {"HSE06": 9.95, "HISS": 10.46, "r²SCAN": 10.43}, "at the conduction edge": {"HSE06": 8.59, "HISS": 8.28, "r²SCAN": 9.52}}, "against 2 separate atoms of interstitial F, as found at one place 4.7 Å into the amorphous Si₃N₄": {"at the valence edge, with that as the fluoride ion": {"HSE06": 5.85, "r²SCAN": 5.61}, "at mid-gap, with that as the fluoride ion": {"HSE06": 4.2, "r²SCAN": 3.55}, "at the valence edge, with that in its lowest charge, which in HSE06 is +1": {"HSE06": -4.13}, "at mid-gap, with that in its lowest charge, which in HSE06 is +1": {"HSE06": 1.65, "r²SCAN": 2.46}}}, "reaction_energy_at_mid-gap_eV": {"exchanging atoms with F₂ molecules": {"HSE06": -8.4, "HISS": -9.17, "r²SCAN": -8.71}, "from 2 HF, giving off H₂": {"HSE06": -2.59, "HISS": -3.08, "r²SCAN": -3.08}}, "effect on the gap of Al₀.₂₅Ga₀.₇₅N": {"bare, it has a deep level in the gap; with the passivant, it has the charge +1 across the gap, as a fixed charge or an ionised donor": ["HSE06", "HISS", "r²SCAN"]}, "lowest_held_charges_as_the_Fermi_level_rises_through_that_gap": {"bare": {"HSE06": ["+3", "+1", "0", "−1"], "HISS": ["+3", "+1", "0", "−1"], "TASK": ["+3", "+1", "0", "−1"], "r²SCAN": ["+3", "+1", "0", "−1"]}, "passivated": {"HSE06": ["+1"], "HISS": ["+1"], "r²SCAN": ["+1"]}}, "charge_transition_levels_eV": {"bare": {"+3/+2, which are never the lowest together in HSE06": {"HSE06": 1.35, "HISS": 1.8, "TASK": 0.81, "r²SCAN": 0.69}, "+3/+1": {"HSE06": 1.03, "HISS": 1.45, "TASK": 0.48, "r²SCAN": 0.42}, "+2/+1, which are never the lowest together in HSE06": {"HSE06": 0.72, "HISS": 1.09, "TASK": 0.15, "r²SCAN": 0.15}, "+1/0": {"HSE06": 2.93, "HISS": 3.39, "TASK": 2.59, "r²SCAN": 2.34}, "0/−1": {"HSE06": 3.15, "HISS": 3.63, "TASK": 2.73, "r²SCAN": 2.56}}, "passivated": "No deep level was found."}, "agreement_of_the_functionals": {"spread_of_the_binding_energy_at_mid-gap": "0.51 eV, or 5% of HSE06's binding energy", "all_give_the_reaction_with_the_elements_one_sign": true, "all_give_one_effect_on_the_gap": true}, "bare_at_mid-gap_in_HSE06": [{"charge": "+1", "net_spin_moment_mu_B": 0, "atoms": [{"atom": "Si211", "bonds_angstrom": {"N276": 1.704, "N275": 1.74, "N151": 1.791}, "bond_angles_degrees": [109.9, 110.2, 116.5], "iao_charge": 1.22, "iao_charge_in_the_clean_stack": 1.47}, {"atom": "Si198", "bonds_angstrom": {"N243": 1.705, "N238": 1.723, "N262": 1.749}, "bond_angles_degrees": [103.0, 107.1, 125.3], "iao_charge": 1.24, "iao_charge_in_the_clean_stack": 1.47}, {"atom": "Ga149", "bonds_angstrom": {"N135": 1.95, "N133": 1.957, "N123": 1.973}, "bond_angles_degrees": [107.6, 109.9, 110.8], "iao_charge": 0.58, "iao_charge_in_the_clean_stack": 0.84}], "distances_across_the_defect_angstrom": {"Si198–Ga149": 2.87, "Si211–Ga149": 2.88, "Si211–Si198": 3.05}, "largest_move_of_a_host_atom_angstrom": {"within 5 Å": 0.15, "beyond": 0.04}, "localised_orbitals": [{"eV": 3.55, "spin": "both", "filling": 0.0, "share_on_the_near_atoms": 0.84, "largest_shares": {"Si198": 0.23, "Ga149": 0.08, "N276": 0.07}}, {"eV": 4.41, "spin": "both", "filling": 0.0, "share_on_the_near_atoms": 0.35, "largest_shares": {"Ga149": 0.09, "Si198": 0.06, "Si211": 0.04, "N135": 0.04}}], "included_correction_for_periodic_images_eV": 0.12}], "passivated_in_HSE06": [{"charge": "+1", "net_spin_moment_mu_B": 0, "atoms": [{"atom": "F293", "bonds_angstrom": {"Si198": 1.666}, "iao_charge": -0.5}, {"atom": "F294", "bonds_angstrom": {"Si211": 1.614}, "iao_charge": -0.48}, {"atom": "Si211", "bonds_angstrom": {"F294": 1.614, "N276": 1.683, "N275": 1.729, "N151": 1.789}, "bond_angles_degrees": [97.3, 99.7, 101.3, 111.5, 113.4, 126.8], "iao_charge": 1.59, "iao_charge_in_the_clean_stack": 1.47}, {"atom": "Si198", "bonds_angstrom": {"F293": 1.666, "N238": 1.683, "N243": 1.706, "N262": 1.736}, "bond_angles_degrees": [88.8, 102.3, 109.9, 113.4, 117.8, 121.0], "iao_charge": 1.58, "iao_charge_in_the_clean_stack": 1.47}, {"atom": "Ga149", "bonds_angstrom": {"N135": 1.903, "N133": 1.908, "N123": 1.925}, "bond_angles_degrees": [115.5, 116.7, 117.4], "iao_charge": 0.95, "iao_charge_in_the_clean_stack": 0.84}], "distances_across_the_defect_angstrom": {"Si198–Ga149": 3.24, "Si211–Ga149": 3.5, "Si211–Si198": 3.63}, "new_bonds_angstrom": {"Si198–F293": 1.67, "Si211–F294": 1.61}, "largest_move_of_a_host_atom_angstrom": {"within 5 Å": 0.48, "beyond": 0.08}, "included_correction_for_periodic_images_eV": 0.12, "near_atoms_angstrom": {"F294": [0.82, -0.44, 0.1], "F293": [-0.92, 0.74, -0.19], "Si198": [-1.71, -0.51, 0.56], "Ga149": [0.22, -0.19, -2.02], "Si211": [1.76, -1.54, 0.82], "N243": [-1.54, -2.12, 0.01], "N262": [-1.41, -0.2, 2.24], "N135": [0.68, 1.65, -2.21], "N133": [-1.55, -0.7, -2.5], "N275": [1.25, -1.38, 2.47], "H156": [-0.6, 2.95, 0.93], "N151": [1.05, -2.98, 0.05], "N238": [-3.17, 0.13, 0.01], "N123": [1.6, -1.47, -2.44], "N276": [3.25, -1.1, 0.18], "Ga150": [-0.78, 2.91, -1.65], "N240": [3.09, 1.64, 0.42], "Ga147": [-2.96, 0.5, -1.85], "N155": [-1.35, 3.44, 0.39], "Al141": [3.32, -1.06, -1.73], "N134": [-2.47, 2.3, -2.36]}}], "higher_forms_with_the_passivant": {"charge +1": {"HSE06": [{"eV_higher": 0.17, "net_spin_moment_mu_B": 0, "new_bonds_angstrom": {"H156–N242": 1.02, "Si198–F293": 1.66, "Si211–F294": 1.61}, "broken_bonds_angstrom": {"N155–H156": 2.09}}], "r²SCAN": [{"eV_higher": 0.16, "net_spin_moment_mu_B": 0, "new_bonds_angstrom": {"H156–N242": 1.02, "Si198–F293": 1.67, "Si211–F294": 1.61}, "broken_bonds_angstrom": {"N155–H156": 2.1}}, {"eV_higher": 0.49, "net_spin_moment_mu_B": 0, "new_bonds_angstrom": {"Ga149–F293": 2.11, "Si198–F294": 1.63, "Si211–F293": 1.68}}]}}, "charges_tried_and_not_held_with_the_passivant": {"r²SCAN": {"0": "an electron lay in the stack's own empty states, wholly or in part"}}, "run_times": ["r²SCAN relaxation in our DFT code, 59 runs (291 to 293 atoms): 58 to 2,036 s each on 16 vCPUs (AMD EPYC, AMD EPYC 9755, Intel Xeon, Intel Xeon 6975P-C).", "search of the defect's forms with the learned potential PET-MAD, 6 runs (291 to 293 atoms): 272 to 1,302 s each on 16 vCPUs (AMD EPYC, Intel Xeon).", "r²SCAN single point with a search for lower states in our DFT code, 10 runs (291 to 293 atoms): 137 to 375 s each on 16 vCPUs (AMD EPYC, Intel Xeon, Intel Xeon 6975P-C).", "r²SCAN rough single points on the proposed forms in our DFT code, 18 runs (291 to 293 atoms): 73 to 304 s each on 16 vCPUs (AMD EPYC, AMD EPYC 9755, Intel Xeon, Intel Xeon 6975P-C).", "relaxations with a learned potential, and not DFT, 18 runs (291 to 293 atoms): 4 to 32 s each on one shared H100.", "HSE06 relaxation in our DFT code, 6 runs (291 to 293 atoms): 342 to 1,275 s each on 16 vCPUs (AMD EPYC, Intel Xeon 6975P-C, Intel Xeon Platinum 8259CL).", "HSE06 single point with a search for lower states in our DFT code, 5 runs (291 to 292 atoms): 37 to 100 s each on one H200.", "HSE06 relaxation in our DFT code, 4 runs (291 atoms): 17 to 34 s each on one H200.", "HSE06 single point with a search for lower states in our DFT code, 2 runs (291 to 293 atoms): 36 to 43 s each on one H100.", "HISS single point with a search for lower states in our DFT code, 4 runs (291 to 293 atoms): 51 to 60 s each on one H100.", "HISS single point with a search for lower states in our DFT code, 3 runs (291 to 292 atoms): 49 to 59 s each on one H200.", "TASK single point with a search for lower states in our DFT code, 6 runs (291 to 292 atoms): 134 to 431 s each on 16 vCPUs (AMD EPYC).", "r²SCAN relaxation in our DFT code, 11 runs (293 atoms): 11 to 35 s each on one H100.", "r²SCAN single point with a search for lower states in our DFT code (293 atoms): 13 s on one H100.", "HSE06 relaxation in our DFT code, 2 runs (293 atoms): 16 to 17 s each on one H100.", "HSE06 relaxation in our DFT code (293 atoms): 774 s on 32 vCPUs (AMD EPYC).", "HSE06 single point with a search for lower states in our DFT code, 3 runs (293 atoms): 1,108 to 1,239 s each on 32 vCPUs (AMD EPYC 9755, Intel Xeon)."]}